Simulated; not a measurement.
{"formula": "C7H5CuN6S", "space_group": "P2_1/c", "property": "relaxed structure and formation energy", "method": {"name": "r²SCAN+rVV10", "program": "dft", "known_error": "On molecular and organic crystals with hydrogen in our tests, none with a Hubbard U, it put 14 formation energies 0.1 eV per atom below their measured enthalpies, and made volumes 5% too small, on average. Its competing phases and elements may have used any of our builds. Put on one zero, their energies agreed within 0.13 meV per atom in nine of ten, but about one magnetic run in fifty ended in another state."}, "notes": ["The hull is built from a list of measured and predicted phases of these elements, in the same method. Most of those were relaxed by a learned potential and then loosely by DFT, which in a few left the potential's cell as it was.", "In our tests the cohesive energies of 22 transition metals missed by 0.4 eV per atom on average, and a compound carries its elements' errors in proportion.", "The formation energy leaves out zero-point energy, which matters with so much hydrogen, and in our tests those of compounds rich in N–H bonds lay 0.06 to 0.19 eV per atom below their measured enthalpies.", "An organic compound can lie far above the hull and still keep, since its bonds change only over high barriers.", "The groups are judged by their atoms' distances, and leave out bonds to metals.", "A label such as C1 counts that element's sites, in the structure's order.", "The formation energy is relative to fcc Cu, graphite, N₂ molecules, H₂ molecules and orthorhombic S₈.", "Our list of phases has no other structure of this formula, so none was compared.", "r²SCAN+rVV10 puts Cu's and Ag's filled d levels too high, so such a compound's gap is typically 0.6 to 1.1 eV too narrow, and can close."], "values": {"formation_energy_eV_per_atom": 0.094, "energy_above_hull_meV_per_atom": 270, "cohesive_energy_eV_per_atom": 4.99, "band_gap_eV": 0.78, "gap_is_direct": false, "least_direct_gap_eV": 0.82, "density_g_per_cm3": 2.04, "volume_Å3_per_atom": 10.94, "magnetic_order": "none", "covalent_groups_of_non_metals_per_formula_unit": {"C6H5N5": 1, "CNS": 1}, "dimensions_of_bonding": 1, "is_polar": false, "nearest_neighbours_Å": {"N–H": 1.04, "C–H": 1.08, "C–N": 1.18, "N–N": 1.32, "C–C": 1.37, "C–S": 1.64, "Cu–N": 1.9}, "neighbours": {"Cu": "3 N (1 at 1.90, 1 at 2.00 and 1 at 2.01 Å) and 1 S at 2.35 Å [CuN₃S tetrahedron, angles 102 to 127°]", "C1": "2 N at 1.34 and 1.35 Å and 1 C at 1.45 Å", "C2 and C6": "1 H at 1.08 Å and 2 C at 1.37 to 1.40 Å (C–C–C 119 to 120°)", "C3": "3 C (2 at 1.40 and 1 at 1.45 Å)", "C4 and C7": "1 H at 1.08 Å, 1 N at 1.34 Å and 1 C at 1.37 Å (N–C–C 120°)", "C5": "1 N at 1.18 Å and 1 S at 1.64 Å (N–C–S 179°)", "N1": "1 N at 1.32 Å and 1 C at 1.34 Å (N–N–C 105°)", "N2": "2 N at 1.32 and 1.34 Å (109° apart) and 1 Cu at 2.01 Å", "N3": "1 N at 1.34 Å, 1 C at 1.35 Å (N–N–C 105°) and 1 Cu at 2.00 Å", "N4": "2 N at 1.32 Å (110° apart)", "N5": "1 C at 1.18 Å and 1 Cu at 1.90 Å (C–N–Cu 168°)", "N6": "1 H at 1.04 Å and 2 C at 1.34 Å (C–N–C 122°)", "H1, H3, H4 and H5": "1 C at 1.08 Å", "H2": "1 N at 1.04 Å, facing 1 N at 1.90 Å (N–H···N 143°)", "S": "1 C at 1.64 Å and 1 Cu at 2.35 Å (C–S–Cu 98°)"}, "shortest_distances_of_other_pairs_Å": {"Cu–Cu": 3.65}, "lowest_mixture_of_other_formulas": [{"formula": "C3H6N6", "space_group": "P2_1/c", "share_of_atoms": 0.625, "formation_energy_eV_per_atom": -0.23}, {"formula": "C", "share_of_atoms": 0.225}, {"formula": "CuS", "space_group": "R-3m", "share_of_atoms": 0.1, "formation_energy_eV_per_atom": -0.291, "structure_is_from": "our own calculations"}, {"formula": "N2", "space_group": "P4_2/mnm", "share_of_atoms": 0.05, "formation_energy_eV_per_atom": -0.047, "structure_is_from": "the Materials Project"}], "energy_above_that_mixture_meV_per_atom": 270}, "structure": {"cell": {"a": 5.622, "b": 17.792, "c": 8.945, "beta": 102.05}, "sites": [["Cu", "4e", 0.159, 0.028, 0.3503], ["C", "4e", 0.084, 0.1752, 0.521], ["C", "4e", 0.2078, 0.1951, 0.9776], ["C", "4e", 0.2317, 0.2274, 0.4561], ["C", "4e", 0.3483, 0.1456, 0.9157], ["C", "4e", 0.384, 0.5381, 0.283], ["C", "4e", 0.4027, 0.2024, 0.3739], ["C", "4e", 0.4613, 0.7458, 0.6855], ["N", "4e", 0.0641, 0.6972, 0.8877], ["N", "4e", 0.0783, 0.5763, 0.9121], ["N", "4e", 0.0777, 0.0997, 0.5039], ["N", "4e", 0.1615, 0.6348, 0.8478], ["N", "4e", 0.4488, 0.0265, 0.2737], ["N", "4e", 0.4923, 0.6719, 0.6648], ["H", "4e", 0.0783, 0.1738, 0.0413], ["H", "4e", 0.3858, 0.6366, 0.7158], ["H", "4e", 0.326, 0.7396, 0.2509], ["H", "4e", 0.3354, 0.0852, 0.9262], ["H", "4e", 0.4295, 0.1431, 0.3568], ["S", "4e", 0.1526, 0.5527, 0.3638]], "relaxed_in": "r²SCAN+rVV10", "before_relaxation": {"source": "a measured one from the Crystallography Open Database", "space_group": "P2_1/c", "cell": {"a": 5.724, "b": 17.842, "c": 9.178, "beta": 100}, "sites": [["Cu", "4e", 0.1594, 0.028, 0.3509], ["C", "4e", 0.0925, 0.1767, 0.5273], ["C", "4e", 0.2191, 0.1948, 0.9803], ["C", "4e", 0.2419, 0.2286, 0.4625], ["C", "4e", 0.3598, 0.1458, 0.9176], ["C", "4e", 0.382, 0.5385, 0.2814], ["C", "4e", 0.4139, 0.2032, 0.384], ["C", "4e", 0.452, 0.7453, 0.6772], ["N", "4e", 0.0486, 0.699, 0.88], ["N", "4e", 0.0748, 0.5783, 0.9096], ["N", "4e", 0.0812, 0.1022, 0.507], ["N", "4e", 0.1486, 0.636, 0.8431], ["N", "4e", 0.453, 0.0269, 0.2731], ["N", "4e", 0.4809, 0.6719, 0.6603], ["H", "4e", 0.1087, 0.1764, 0.0346], ["H", "4e", 0.2487, 0.6337, 0.7834], ["H", "4e", 0.3391, 0.738, 0.2313], ["H", "4e", 0.3437, 0.0944, 0.9297], ["H", "4e", 0.4379, 0.1521, 0.373], ["S", "4e", 0.1507, 0.5535, 0.36]]}}, "measured": ["The calculation began from the structure of COD 4511128 (Li et al., Crystal Growth & Design, 2009, doi:10.1021/cg900079p)."], "notes_on_the_results": {"notes": ["DFT reaches this structure both by itself and after a learned potential has taken the relaxation's first steps. No distortion of lower symmetry was looked for, except any that an order of spins or orbitals brings, so the crystal may be unstable against one.", "Its volume ends 5% smaller than in the measured structure from which it began. The calculation leaves out thermal and zero-point expansion.", "The strongest bonds, judged by their lengths, form chains, and the shortest contact between those is N–H at 1.90 Å. Between atoms other than H it is N–N at 2.80 Å.", "The CuS in the mixture lies 8 meV per atom below a measured form, which is in space group P6_3/mmc (COD 9009723).", "No moments survive from a start with parallel spins.", "The band gap is indirect, from the zone-boundary point k = (0.5, 0, 0) to a point near k = (0.3, 0, −0.46). The least direct gap lies at a point near k = (0.48, 0.02, −0.25). Here k is in the reciprocal axes of the conventional cell."]}, "run_times": {"relaxation_and_ground_state": ["The learned potential PET-MAD, first guess at the structure, which DFT may not use (80 atoms): 59 s on 4 vCPUs (AMD EPYC).", "r²SCAN+rVV10 single point, 4 runs (80 atoms): from 20 s (12 k-points, spin-polarised) to 38 s (64 k-points) on 16 vCPUs (AMD EPYC), summing to 1.9 min.", "r²SCAN+rVV10 relaxation, 5 runs (80 atoms): from 14 s (12 k-points, 2 steps) to 80 s (12 k-points, 23 steps) on 16 vCPUs (AMD EPYC), summing to 3.3 min.", "r²SCAN+rVV10 single point with band energies, 3 runs (80 atoms, 30 k-points): from 29 s (bands at 15 k-points) to 59 s (bands at 80 k-points) on 16 vCPUs (AMD EPYC), summing to 2.3 min.", "Together these used 2.0 vCPU-hours."]}}